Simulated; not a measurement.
{"formula": "NbO2", "space_group": "I4_1/a", "property": "spin–orbit splittings at the band edges", "method": {"name": "r²SCAN with spin–orbit coupling", "program": "dft", "known_error": "In our tests on 11 semiconductors with no atom heavier than tellurium, r²SCAN's split-off energies were typically 5% under the measured ones (in Carrier and Wei, arXiv:cond-mat/0403409), while its gaps are usually too narrow, and its spin splittings have had only one test against measurement (Sakano et al., arXiv:1205.3005)."}, "notes": ["The bands, and so the gap, were made self-consistent with spin–orbit coupling, with no atom moved.", "The crystal has an inversion, which with time reversal keeps every level twofold, so no band's spins are split.", "Coordinates of k are in the reciprocal axes of the conventional cell."], "structure": {"origin_choice": 2, "cell": {"a": 13.728, "c": 5.99}, "sites": [["Nb", "16f", 0.1139, 0.1244, 0.4736], ["Nb", "16f", 0.1251, 0.3845, 0.2206], ["O", "16f", 0.0127, 0.3742, 0.9897], ["O", "16f", 0.0259, 0.3757, 0.5032], ["O", "16f", 0.1251, 0.0129, 0.2572], ["O", "16f", 0.125, 0.0238, 0.7486]], "relaxed_in": "r²SCAN", "starting_structure": "a measured one from the Crystallography Open Database"}, "values": {"r²SCAN_gap_without_the_coupling_eV": 0.71, "r²SCAN_gap_with_the_coupling_eV": 0.7, "valence_top_at": "near k = (0.01, 0, 0.53)", "conduction_bottom_at": "Γ", "valence_spin_splitting_meV": 0, "valence_spin_splitting_coefficient_α_eV_Å": 0, "conduction_spin_splitting_meV": 0, "conduction_spin_splitting_coefficient_α_eV_Å": 0}, "measured": ["The measured band gap is 0.85 eV, an indirect gap, at 4 K, by optical absorption, on a film, taken here to be of the form with space group I4_1/a (Stoever et al., Applied Physics Letters, 2020).", "A measured gap includes the effects of vibrations and of spin–orbit coupling, which usually narrow it, and an optical one is lower again by the exciton's binding. Where the gap is indirect, a value that isn't said to be direct or indirect may be the lowest direct gap.", "Measured: band gap 0.88 eV."], "ground_state": {"method": "r²SCAN", "program": "dft", "energy_above_hull_meV_per_atom": 0, "magnetic_order": "none"}, "notes_on_the_results": {"notes": ["Without the coupling, neither edge is a threefold level that lies clear of the other bands, so no split-off energy is given.", "The remaining notes are on the crystal's structure and ground state.", "At its size, the gap in r²SCAN is typically 20 to 40% too narrow, by our tests, and can be under half the real one."]}, "run_times": {"this_property": ["r²SCAN+SOC single point with band energies (48 atoms, 24 k-points, with a search for the band edges): 62 min on 16 vCPUs (Intel Xeon)."]}}